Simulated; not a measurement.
{"formula": "BaNiPdSb2", "space_group": "I-4m2", "property": "band gap", "method": {"name": "HSE06, without phonons or spin–orbit coupling, but for the values that name the coupling", "program": "dft", "known_error": "In our tests HSE06 closed several narrow gaps, of up to 0.3 eV, and an optical one of 0.75 eV. A zero can also be false where the real crystal has a lower symmetry."}, "values": {"band_gap_eV": 0.0, "band_gap_with_spin_orbit_eV": 0.0}, "structure": {"cell": {"a": 4.647, "c": 11.127}, "sites": [["Ba", "2a", 0, 0, 0], ["Ni", "2c", 0, 0.5, 0.25], ["Pd", "2d", 0, 0.5, 0.75], ["Sb", "4e", 0, 0, 0.3591]], "relaxed_in": "r²SCAN", "starting_structure": "a calculated one from the Alexandria database"}, "ground_state": {"method": "r²SCAN", "program": "dft", "energy_above_hull_meV_per_atom": 44, "band_gap_eV": 0.0, "band_gap_with_spin_orbit_eV": 0.0, "magnetic_order": "none"}, "notes_on_the_results": {"notes": ["When HSE06 is made self-consistent with spin–orbit coupling, there is still no gap."]}, "run_times": {"this_property": ["HSE06 single point with band energies (5 atoms, 147 k-points, bands at 8 k-points): 23 s on 16 vCPUs (AMD EPYC).", "r²SCAN+SOC single point with band energies (5 atoms, 200 k-points, with a search for the band edges over many further k-points): 19 s on 16 vCPUs (AMD EPYC).", "HSE06+SOC single point with band energies (5 atoms, 147 k-points, bands at 4 k-points): 2.6 min on 16 vCPUs (AMD EPYC).", "Together these used 52 vCPU-minutes."]}}